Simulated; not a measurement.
{"formula": "CuGaAl4", "space_group": "C2/m", "property": "optical response and colour of a metal", "method": {"name": "r²SCAN", "program": "dft", "known_error": "In our tests on 21 metals, its reflectance near 633 nm missed the measured one by 4 percentage points in the median, but by 19 to 28 in copper, TiN and AuAl₂, and in an earlier test by 38 in VN."}, "notes": ["The spectrum is that of independent particles, without local fields or spin–orbit coupling. The free electrons' damping isn't calculated, but taken as 0.1 eV. The transitions between bands are smeared by 0.1 eV, and their lifetimes, which would smooth peaks and dips, are left out.", "A reflectance is a flat surface's at normal incidence, and the colour is that of its mirror reflection in daylight. They and ε are means over polarisations. The film is free-standing and has that mean ε, and the sunlight is AM1.5G. The sphere is far smaller than the wavelength, and a value for a range is a mean over photon energy.", "The lowest plasmon is taken as the first energy at which ε₁ rises through zero with an ε₂ under 2, or under 5 if that zero is sharp. The strongest peak of energy loss can lie far higher. Over 8 eV ε₁ often grazes zero, so the plasmon can be many eV wide, and another zero could have counted. Its energy hasn't been tested against measurement."], "structure": {"cell": {"a": 14.17, "b": 2.859, "c": 4.77, "beta": 109.32}, "sites": [["Cu", "2a", 0, 0, 0], ["Ga", "2d", 0, 0.5, 0.5], ["Al", "4i", 0.1657, 0, 0.8373], ["Al", "4i", 0.3384, 0, 0.6729]], "relaxed_in": "r²SCAN", "starting_structure": "a calculated one from the Alexandria database"}, "values": {"unscreened_plasma_energy_of_free_electrons_eV": 9.57, "least_unscreened_plasma_energy_over_polarisations_eV": 8.94, "polarisation_of_plasmon_and_onset": "in the direction in which the crystal conducts best", "lowest_plasmon_eV": 15.58, "interband_onset_eV": null, "reflectance_percent": {"450 nm": 82, "550 nm": 83, "633 nm": 82, "650 nm": 82}, "permittivity_at_633_nm": {"ε1": -36, "ε2": 31}, "interband_ε2": {"0.5 eV": 152, "0.75 eV": 82, "1 eV": 73, "1.25 eV": 47, "1.5 eV": 35, "2 eV": 29, "3 eV": 12, "5 eV": 3.3}, "plasmonic_quality_−ε1/ε2_at_633_nm": 1.2, "colour_CIELAB": {"L*": 93, "a*": -1, "b*": 0, "C*": 1}, "sunlight_absorbed_by_an_opaque_piece_percent": 14, "daylight_through_a_10_nm_film_percent": 9, "width_of_hyperbolic_range_eV": 0.0, "absorption_of_a_small_sphere_in_water_um2_per_um3": {"400 to 700 nm": 4.9, "700 to 1350 nm": 1.3}, "mean_interband_ε2_from_800_to_2500_nm": 70}, "ground_state": {"method": "r²SCAN", "program": "dft", "energy_above_hull_meV_per_atom": 112, "magnetic_order": "none"}, "notes_on_the_results": {"notes": ["The free electrons' plasma energy is 9.57 eV (10.2 along a, 9.5 along b and 8.9 perpendicular to the ab plane). The plasmon is given for light polarised in the direction in which the crystal conducts best. With the transitions between bands, the lowest plasmon lies at 15.58 eV, where that polarisation's ε₁ rises through zero and ε₂, with the free electrons' part, is 0.18.", "For light polarised in the direction in which the crystal conducts best, the ε₂ of the transitions between bands is already over 1 at 0.3 eV, the lowest energy that is looked at, so no onset is given. A clear window, in which it stays under 1 just above the plasmon, is looked for only where the plasmon lies under 5 eV.", "At 633 nm, depending on the polarisation, the reflectance runs from 78 to 86%, a contrast of 8 points.", "The absorption of a small sphere of it in water has no strong, clear peak between 0.5 and 5 eV, but rises to 47 μm² per μm³ by 5 eV. The sphere's plasmon needs ε₁ near −3.5 and a small ε₂."]}, "run_times": {"this_property": ["r²SCAN single point with independent-particle optics (6 atoms, 720 k-points, 360-point k-mesh for the optics, 53 bands, k·p interpolation between the k-points): 91 s on 4 vCPUs (Intel Xeon)."]}}